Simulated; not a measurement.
{"formula": "BaCr2(P2O7)2", "space_group": "P-1", "property": "electric field gradients and quadrupole couplings", "method": {"name": "r²SCAN+U (U = 1 eV on Cr)", "program": "dft", "known_error": "In our tests on 74 crystals, none a known magnet or with a U, 83 quadrupole couplings lay typically 10% from the measured ones, but small ones can be far off, and in four salts with nearly degenerate d orbitals Fe's Mössbauer splittings were mostly 1.6 to 3 times too large."}, "notes": ["The gradients are for atoms at rest. Vzz is the tensor's principal value of largest size. A coupling is the size of eQVzz/h, for the isotope's tabulated quadrupole moment Q (Stone, IAEA, INDC(NDS)-0833, 2021). A site's number counts its element's sites in the structure's order.", "The gradients are those of the magnetic state, whose order, uneven filling of the orbitals or slight distortion can give a site a gradient or an asymmetry that the structure's symmetry forbids. Where it makes a site's atoms differ, the largest is given. An NQR line leaves out the hyperfine field of that order, which would split it.", "The remaining notes are on the crystal's structure and ground state.", "In our tests on oxides, the gap in r²SCAN with a U missed measured ones by 0.5 eV on average, and was about as often too wide as too narrow.", "r²SCAN+U can choose the wrong magnetic order, or give one to a crystal that really has none."], "values": {"sites": {"Ba": {"Vzz_1e21_V_per_m2": 13.8, "asymmetry": 0.78, "isotope": "137Ba", "quadrupole_coupling_size_MHz": 78.7, "highest_NQR_line_MHz": 43.1}, "Cr": {"Vzz_1e21_V_per_m2": -0.54, "asymmetry": 0.61, "isotope": "53Cr", "quadrupole_coupling_size_MHz": 1.94, "highest_NQR_line_MHz": 1.03}, "P1": {"Vzz_1e21_V_per_m2": 4.41, "asymmetry": 0.14}, "P2": {"Vzz_1e21_V_per_m2": 4.95, "asymmetry": 0.4}, "O1": {"Vzz_1e21_V_per_m2": 9.67, "asymmetry": 0.03, "Vzz_axis": "towards a neighbouring P", "isotope": "17O", "quadrupole_coupling_size_MHz": 5.99, "highest_NQR_line_MHz": 1.8}, "O2": {"Vzz_1e21_V_per_m2": 9.6, "asymmetry": 0.49, "Vzz_axis": "towards a neighbouring P", "isotope": "17O", "quadrupole_coupling_size_MHz": 5.94, "highest_NQR_line_MHz": 1.71}, "O3": {"Vzz_1e21_V_per_m2": 12.8, "asymmetry": 0.53, "Vzz_axis": "at 28° to its shortest bond (to P)", "isotope": "17O", "quadrupole_coupling_size_MHz": 7.93, "highest_NQR_line_MHz": 2.27}, "O4": {"Vzz_1e21_V_per_m2": 9.41, "asymmetry": 0.54, "Vzz_axis": "towards a neighbouring P", "isotope": "17O", "quadrupole_coupling_size_MHz": 5.83, "highest_NQR_line_MHz": 1.66}, "O5": {"Vzz_1e21_V_per_m2": 9.21, "asymmetry": 0.66, "Vzz_axis": "towards a neighbouring P", "isotope": "17O", "quadrupole_coupling_size_MHz": 5.7, "highest_NQR_line_MHz": 1.6}, "O6": {"Vzz_1e21_V_per_m2": 9.8, "asymmetry": 0.05, "Vzz_axis": "towards a neighbouring P", "isotope": "17O", "quadrupole_coupling_size_MHz": 6.07, "highest_NQR_line_MHz": 1.82}, "O7": {"Vzz_1e21_V_per_m2": 10.4, "asymmetry": 0.23, "Vzz_axis": "towards a neighbouring P", "isotope": "17O", "quadrupole_coupling_size_MHz": 6.43, "highest_NQR_line_MHz": 1.91}}}, "structure": {"cell": {"a": 6.152, "b": 6.2, "c": 7.812, "alpha": 96.53, "beta": 101.63, "gamma": 105.54}, "sites": [["Ba", "1a", 0, 0, 0], ["Cr", "2i", 0.3747, 0.6916, 0.2264], ["P", "2i", 0.181, 0.4618, 0.805], ["P", "2i", 0.4823, 0.2472, 0.3355], ["O", "2i", 0.0686, 0.6842, 0.2702], ["O", "2i", 0.2138, 0.6395, 0.9675], ["O", "2i", 0.2573, 0.6017, 0.6557], ["O", "2i", 0.3156, 0.3649, 0.2386], ["O", "2i", 0.3296, 0.3026, 0.8397], ["O", "2i", 0.4315, 0.0194, 0.2155], ["O", "2i", 0.4664, 0.2327, 0.5226]], "relaxed_in": "r²SCAN+U (U = 1 eV on Cr)", "starting_structure": "a calculated one from the Materials Project"}, "ground_state": {"method": "r²SCAN+U", "program": "dft", "energy_above_hull_meV_per_atom": 0, "magnetic_order": "antiferromagnetic"}, "notes_on_the_results": {"notes": ["By Löwdin's projections, O3's p orbital along the axis of Vzz holds 1.47 electrons, and the two across it 1.79 each on average; O6's p orbital along the axis of Vzz holds 1.54 electrons, and the two across it 1.77 each on average; O7's p orbital along the axis of Vzz holds 1.54 electrons, and the two across it 1.79 each on average. These counts move charge from anions to cations, so they compare only between sites with like neighbours, and to about 0.03 electron. They can explain a change of tens of percent in a gradient, but no smaller one."]}, "run_times": {"this_property": ["r²SCAN+U single point with electric field gradients (42 atoms, 72 k-points, spin-polarised): 2.1 min on 16 vCPUs (AMD EPYC).", "r²SCAN+U single point (42 atoms, 72 k-points, spin-polarised): 2.9 min on 16 vCPUs (AMD EPYC).", "Together these used 81 vCPU-minutes."]}}